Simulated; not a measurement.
{"formula": "C4H10N2", "space_group": "P2_1/c", "property": "band gap", "method": {"name": "HSE06, without phonons or spin–orbit coupling, but for the values that name the coupling", "program": "dft", "known_error": "In our tests on crystals of molecules or rare-gas atoms, HSE06's gap was 2 to 4.6 eV narrower than our G₀W₀'s and 3.8 narrower than one measured band gap, though 0.3 above one edge of absorption."}, "notes": ["HSE06's band edges were sought on its k-mesh, at points where the ground state's bands lie at or near their edges, and where its own levels pointed to a narrower gap. So a place that symmetry doesn't fix is usually taken from those bands, and is only rough.", "Coordinates of k are in the reciprocal axes of the conventional cell."], "structure": {"cell": {"a": 5.944, "b": 5.096, "c": 8.411, "beta": 112.63}, "sites": [["C", "4e", 0.1994, 0.1643, 0.0133], ["C", "4e", 0.2322, 0.5873, 0.6167], ["H", "4e", 0.0291, 0.6941, 0.2198], ["H", "4e", 0.1778, 0.1718, 0.592], ["H", "4e", 0.2724, 0.7486, 0.5438], ["H", "4e", 0.3607, 0.2029, 0.9843], ["H", "4e", 0.387, 0.9314, 0.2401], ["N", "4e", 0.0116, 0.638, 0.6487]], "relaxed_in": "r²SCAN+rVV10", "starting_structure": "a measured one from the Crystallography Open Database"}, "values": {"band_gap_eV": 6.16, "gap_type": "indirect", "valence_top_at": "near k = (0, 0.31, 0)", "conduction_bottom_at": "near k = (0.19, 0.21, −0.09)", "least_direct_gap_eV": 6.19, "least_direct_gap_at": "near k = (0.14, 0.26, −0.04)", "band_gap_with_spin_orbit_eV": 6.16}, "ground_state": {"method": "r²SCAN+rVV10", "program": "dft", "energy_above_hull_meV_per_atom": 122, "band_gap_eV": 5.06, "magnetic_order": "none"}, "notes_on_the_results": {"notes": ["At their nearest, the two edges' k-points lie 0.24 Å⁻¹ apart.", "Spin–orbit coupling doesn't change the gap in r²SCAN on this structure, and so is taken not to change HSE06's.", "The remaining notes are on the crystal's structure and ground state.", "Its volume ends 8% smaller than in the measured structure from which it began. The calculation leaves out thermal and zero-point expansion."]}, "run_times": {"this_property": ["HSE06 single point with band energies (32 atoms, 24 k-points, bands at 7 k-points): 11 s on 16 vCPUs (AMD EPYC).", "r²SCAN single point (32 atoms, 36 k-points): 7 s on 4 vCPUs (AMD EPYC).", "r²SCAN single point (32 atoms, 160 k-points): 8 s on 16 vCPUs (AMD EPYC).", "r²SCAN single point with band energies, 3 runs (32 atoms, 36 k-points): from 3 s (bands at 24 k-points) to 7 s (bands at 107 k-points) on 16 vCPUs (AMD EPYC), summing to 14 s.", "r²SCAN single point with band energies (32 atoms, 36 k-points, bands at 15 k-points): 8 s on 4 vCPUs (AMD EPYC).", "r²SCAN+SOC single point with band energies (32 atoms, 36 k-points, with a search for the band edges over many further k-points): 8 s on 16 vCPUs (AMD EPYC).", "Together these used 12 vCPU-minutes.", "Of these, the runs added for a study of the band edges with spin–orbit coupling (methods run: r²SCAN, r²SCAN+SOC) used 9.0 vCPU-minutes.", "A calculation may also rest on runs that weren't added for it."]}}